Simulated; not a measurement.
{"formula": "ZrTi2In5", "space_group": "I4/mmm", "property": "magnetic moments under pressure", "method": {"name": "r²SCAN, from cells of slightly less and more volume with the shape and atoms relaxed, at 0 K", "program": "dft", "known_error": "In our tests of r²SCAN on three strongly magnetic metals, the net moment's fall with pressure was within 12% of the measured one in two of them, but three times too small in YFe₂, and in 29 crystals whose d ln m/d ln V was 1 or more, another meta-GGA found no magnetic order in half, and typically differed by a factor of two in the rest."}, "caution": "The crystal's structure or ground state is in some doubt; see the notes after the results.", "structure": {"cell": {"a": 4.286, "c": 17.932}, "sites": [["Zr", "2a", 0, 0, 0], ["Ti", "4e", 0, 0, 0.2446], ["In", "2b", 0, 0, 0.5], ["In", "8g", 0, 0.5, 0.1343]], "relaxed_in": "r²SCAN", "starting_structure": "a calculated one from the Alexandria database"}, "values": {"log_moment_slope_with_log_volume": 9.72, "hydrostatic_bulk_modulus_GPa": 91.8}, "ground_state": {"method": "r²SCAN", "program": "dft", "energy_above_hull_meV_per_atom": 10, "magnetic_order": "antiferromagnetic", "kind_of_order_is_decided_in_this_method": false}, "notes_on_the_results": {"notes": ["With 2% less and more volume (steps of 0.02 in ln V), and the shape and atoms relaxed, in the same magnetic order, the pressure changes by +1.93 and −1.74 GPa, which is a bulk modulus of 91.8 GPa. Each 1% of volume changes a by 0.31% and c by 0.38%.", "The integral of the spin density's size, which is 0.14 μB per atom, changes by −19.18% when squeezed and by +19.72% when stretched, so d ln m/d ln V is 9.72.", "The remaining notes are on the crystal's structure and ground state.", "The magnetic order is undecided, since the lowest states are too close to rank with confidence. Only some starts reach its moments, and DFT often gives such a metal moments that the real one lacks, so this one's may not be real."]}, "run_times": {"this_property": ["r²SCAN relaxation in a fixed cell, 5 runs (16 atoms, 256 k-points, spin-polarised): from 26 s (1 step) to 71 s (4 steps) on 16 vCPUs (AMD EPYC), summing to 4.0 min."]}}